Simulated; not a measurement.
{"formula": "SnS", "space_group": "Cmcm", "property": "point defect", "of": {"defect": "interstitial S"}, "method": {"name": "HSE06 supercell at one k-point, with the atoms held where r²SCAN+rVV10 left them after a search in PBEsol, and corrected for its size", "program": "VASP 6.6.1, with our DFT code for the band gap and the permittivities, and pydefect 0.10.1 for the correction", "known_error": "This sort of defect wasn't checked systematically, but donors' levels deeper than 0.1 eV were 0.3 eV from measured ones on average, and anion vacancies' 0.5 eV."}, "notes": ["Only the nearest neighbours are listed, so longer bonds may be left out.", "The remaining notes are on the crystal's structure and ground state.", "A real form can lie above another if it is made at high pressure or temperature. DFT can also misrank two forms, as r²SCAN puts rutile above anatase, and hcp Co above bcc."], "caution": "Some of these results are doubtful; see the notes after them.", "values": {"host_band_gap_eV": 0.57, "stable_charges": [0], "further_charges_may_be_stable": true, "transition_levels": []}, "structure": {"cell": {"a": 4.062, "b": 11.565, "c": 4.063}, "sites": [["Sn", "4c", 0, 0.1251, 0.25], ["S", "4c", 0, 0.3476, 0.25]], "relaxed_in": "r²SCAN+rVV10", "starting_structure": "a measured one from the Crystallography Open Database"}, "ground_state": {"method": "r²SCAN+rVV10", "program": "our DFT code", "energy_above_hull_meV_per_atom": 23, "magnetic_order": "none"}, "notes_on_the_results": {"notes": ["By its imaginary polar vibration the perfect crystal would distort at 0 K, and these numbers are for the undistorted form.", "Charges from 0 to −2 were calculated, in a supercell of 48 atoms whose images lie 11.6 Å apart. There, at one mean-value k-point, away from Γ, VASP relaxed eleven defect structures with PBEsol, and then, with r²SCAN+rVV10, the best at each charge that the defect held. A relaxation stops, often at its first step in the second functional, once it is predicted to gain under 4 meV more in the first or 8 meV in the second, and that gain is counted. One that runs out of steps may have up to 50 meV left. The size correction (after Kumagai and Oba) uses a static permittivity taken as 20 to over 200 by axis. In our DFT code's perturbation theory with r²SCAN a polar vibration is imaginary, at 97i cm⁻¹, so the crystal has no static permittivity of its own, and that vibration is taken as real and very soft.", "VASP then ran HSE06 on two of the defect's structures and on the perfect cell, with the atoms held. Those are the states that were stable in r²SCAN or might become so, and the hybrid hasn't tested any other charge. The valence-band top is the perfect cell's highest level, moved by r²SCAN's step from its k-point to the true top, and the gap of 0.6 eV is HSE06's by our DFT code. These values leave out spin–orbit coupling, which narrows the ground state's gap by 0.02 eV.", "The defect is neutral at every Fermi level, with no level found in the gap. No positive state was found to be stable in the gap. No negative state was found to be stable in the gap (though the crossing (0/−2) lies only 0.18 eV inside the conduction band).", "Counting from the valence-band top, the study from r²SCAN+rVV10's energies, in the same gap, has no level in the gap.", "At a charge of 0, it has 1 S at 2.03 Å, and one S atom has moved 0.7 Å away from it.", "No run was made at a positive charge, since the search stops where PBEsol shows no level of the defect's own for more holes, so such a state isn't ruled out.", "The remaining notes are on the crystal's structure and ground state.", "The crystal lies 23 meV per atom above another structure of this formula, a measured one (COD 8104281) in space group Pnma.", "In r²SCAN+rVV10, a gap as narrow as this crystal's is often half the real one, or less."]}, "run_times": {"this_property": ["Our DFT code, r²SCAN single point, 2 runs (4 atoms): 4 s (120 k-points) and 5 s (400 k-points) on 4 vCPUs.", "Our DFT code, r²SCAN single point with band energies, 5 runs (4 atoms): from 3 s (240 k-points, bands at 10 k-points) to 15 s (240 k-points, bands at 239 k-points) on 4 vCPUs, summing to 32 s.", "Our DFT code, HSE06 single point with band energies (4 atoms, 300 k-points, bands at 5 k-points): 73 s on 16 vCPUs (AMD EPYC).", "Our DFT code, r²SCAN DFPT Γ-point phonons, permittivity and Born charges with their ground state (4 atoms, 240 k-points, 750-point k-mesh for the density and further k-points of its own for the field's response): 39 s on 16 vCPUs (AMD EPYC).", "pydefect, finite-size charge corrections, 8 runs: 2 s each on 4 vCPUs, summing to 16 s.", "Its runs, timed or not, include those on the perfect crystal, and the semilocal search for the defect's structures."]}}